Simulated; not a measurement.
{"formula": "ScZrGe4", "space_group": "Amm2", "property": "Bader charges", "method": {"name": "r²SCAN, with Bader's analysis of the density", "program": "our DFT code", "known_error": "In our tests on over 100 crystals, our DFT code's and VASP's mean charges of an element differed by 0.01 e in the median, and by about 0.3 e at most, in perchlorates, where our DFT code's match a calculation with all the electrons."}, "notes": ["Sites are numbered by element in the order of the structure's list, and are given only where an element's atoms differ by 0.05 e or more.", "A Bader charge is not an oxidation state: in a salt it's usually smaller, and in an alloy it also counts how the atoms share the space.", "Our own script averages the atoms' charges, and gives any maximum of the density on a bond between two like atoms of a non-metal or metalloid to those atoms.", "Electrons between the atoms, as in an electride, count as an atom's unless the density has a maximum there."], "structure": {"cell": {"a": 3.767, "b": 3.827, "c": 15.238}, "sites": [["Sc", "2a", 0, 0, 0], ["Zr", "2b", 0.5, 0, 0.2108], ["Ge", "2a", 0, 0, 0.3558], ["Ge", "2a", 0, 0, 0.6603], ["Ge", "2b", 0.5, 0, 0.5484], ["Ge", "2b", 0.5, 0, 0.854]], "relaxed_in": "r²SCAN", "starting_structure": "a calculated one, made by putting other elements into a structure from the Materials Project or the Crystallography Open Database and relaxing it with the learned potential PET-OMat"}, "values": {"mean_charges_e": {"Sc": 1.5, "Zr": 1.48, "Ge": -0.75}, "charges_of_unlike_sites_e": {"Ge1": -0.58, "Ge2": -0.92, "Ge3": -0.91, "Ge4": -0.57}, "mean_basin_volumes_Å3": {"Sc": 11.2, "Zr": 14.6, "Ge": 21.0}}, "ground_state": {"method": "r²SCAN", "program": "our DFT code", "energy_above_hull_meV_per_atom": 0, "magnetic_order": "none"}, "run_times": {"this_property": ["Our DFT code, r²SCAN single point with Bader charges (6 atoms, 800 k-points): 34 s on 4 vCPUs (AMD EPYC)."]}}